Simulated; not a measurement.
{"formula": "C5H7O2Tl", "space_group": "Iba2", "property": "band gap", "method": {"name": "HSE06, without phonons or spin–orbit coupling, but for the values that name the coupling", "program": "dft", "known_error": "In our tests on 150 semiconductors to which it gave 1 to 4 eV, HSE06 missed the measured gap by 0.3 eV on average, and was up to about 1 eV too narrow in ionic ones."}, "notes": ["HSE06's band edges were sought on its k-mesh, at points where the ground state's bands lie at or near their edges, and where its own levels pointed to a narrower gap. So a place that symmetry doesn't fix is usually taken from those bands, and is only rough.", "The change that spin–orbit coupling makes to the gap is from HSE06 made self-consistent with it.", "Coordinates of k are in the reciprocal axes of the conventional cell."], "values": {"band_gap_eV": 3.92, "gap_type": "indirect", "valence_top_at": "near k = (0, 0, 0.5)", "conduction_bottom_at": "Γ", "least_direct_gap_eV": 4.01, "least_direct_gap_at": "zone-boundary point k = (0, 1, 0)", "band_gap_with_spin_orbit_eV": 3.89, "least_direct_gap_with_spin_orbit_eV": 3.98}, "structure": {"cell": {"a": 10.941, "b": 20.308, "c": 5.34}, "sites": [["Tl", "8c", 0.1159, 0.2393, 0], ["H", "8c", 0.0086, 0.4276, 0.4585], ["H", "8c", 0.0136, 0.1075, 0.6442], ["H", "8c", 0.0859, 0.0334, 0.5462], ["H", "8c", 0.1126, 0.3941, 0.2443], ["H", "8c", 0.1496, 0.4684, 0.4063], ["H", "8c", 0.1347, 0.0754, 0.822], ["H", "8c", 0.2238, 0.0439, 0.2373], ["C", "8c", 0.1009, 0.0816, 0.6306], ["C", "8c", 0.1059, 0.4203, 0.4219], ["C", "8c", 0.1595, 0.3777, 0.625], ["C", "8c", 0.1912, 0.123, 0.4869], ["C", "8c", 0.2504, 0.4058, 0.7798], ["O", "8c", 0.1188, 0.3198, 0.6413], ["O", "8c", 0.2088, 0.1809, 0.5683]], "relaxed_in": "r²SCAN+rVV10", "starting_structure": "a measured one from the Crystallography Open Database"}, "ground_state": {"method": "r²SCAN+rVV10", "program": "dft", "energy_above_hull_meV_per_atom": 131, "band_gap_eV": 3.12, "band_gap_with_spin_orbit_eV": 3.1, "magnetic_order": "none"}, "notes_on_the_results": {"notes": ["The remaining notes are on the crystal's structure and ground state.", "Its volume ends 6% smaller than in the measured structure from which it began. The calculation leaves out thermal and zero-point expansion."]}, "run_times": {"this_property": ["HSE06 single point with band energies, 2 runs (60 atoms): 51 s (9 k-points, bands at 2 k-points) and 2.1 min (15 k-points, bands at 6 k-points) on 16 vCPUs (AMD EPYC).", "HSE06+SOC single point with band energies (60 atoms, 9 k-points, bands at 2 k-points): 3.3 min on 32 vCPUs (AMD EPYC).", "Together these used 2.5 vCPU-hours."]}}